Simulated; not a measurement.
{"formula": "LaMg2Ru", "space_group": "Pnma", "property": "relaxed structure and formation energy", "method": {"name": "r²SCAN", "program": "our DFT code", "known_error": "On alloys and other crystals with few anions or none in our tests, it missed measured formation enthalpies by 0.05 eV per atom and volumes by 1.5% on average. Its competing phases and elements may have used any of our builds. Put on one zero, their energies agreed within 0.13 meV per atom in nine of ten, but about one magnetic run in fifty ended in another state."}, "notes": ["A learned potential took the relaxation's first steps, and DFT finished it. No distortion of lower symmetry was looked for, except any that an order of spins or orbitals brings, so the crystal may be unstable against one.", "The hull is built from a list of measured and predicted phases of these elements, in the same method. Most of those were relaxed by a learned potential and then loosely by DFT, which in a few left the potential's cell as it was.", "In our tests the cohesive energies of 22 transition metals missed by 0.4 eV per atom on average, and a compound carries its elements' errors in proportion.", "The states at the Fermi level are averaged over about 0.1 eV.", "The formation energy is relative to double hcp La, hcp Mg and hcp Ru."], "values": {"formation_energy_eV_per_atom": -0.213, "energy_above_hull_meV_per_atom": 0, "cohesive_energy_eV_per_atom": 3.63, "band_gap_eV": 0.0, "states_at_fermi_level_per_eV_per_atom": 0.43, "unenhanced_sommerfeld_coefficient_mJ_per_K2_per_mol_of_atoms": 1.02, "density_g_per_cm3": 5.1, "volume_Å3_per_atom": 23.51, "magnetic_order": "none", "dimensions_of_bonding": 3, "is_polar": false, "nearest_neighbours_Å": {"La–Ru": 2.35, "Mg–Ru": 2.78}, "neighbours": {"La": "3 Ru (1 at 2.35, 1 at 3.27 and 1 at 3.55 Å) and 10 Mg at 3.37 to 3.61 Å", "Mg": "3 Ru (1 at 2.78, 1 at 2.86 and 1 at 2.87 Å), 4 Mg (1 at 2.94, 1 at 3.09 and 2 at 3.48 Å) and 5 La at 3.37 to 3.61 Å", "Ru": "3 La (1 at 2.35, 1 at 3.27 and 1 at 3.55 Å) and 6 Mg (2 at 2.78, 2 at 2.86 and 2 at 2.87 Å)"}, "lowest_mixture_of_other_formulas": [{"formula": "LaMg4Ru", "space_group": "Pmma", "share_of_atoms": 0.5, "formation_energy_eV_per_atom": -0.157, "structure_is_from": "Alexandria"}, {"formula": "LaMgRu", "space_group": "Cmce", "share_of_atoms": 0.5, "formation_energy_eV_per_atom": -0.239, "structure_is_from": "OQMD"}], "energy_above_that_mixture_meV_per_atom": -15}, "structure": {"cell": {"a": 7.508, "b": 8.385, "c": 5.977}, "sites": [["La", "4c", 0.0569, 0.25, 0.0999], ["Mg", "8d", 0.1573, 0.0657, 0.6145], ["Ru", "4c", 0.3383, 0.25, 0.9268]], "relaxed_in": "r²SCAN", "before_relaxation": {"source": "a guess, made by putting other elements into another crystal's structure, and relaxing or resizing it with learned potentials", "space_group": "Pnma", "cell": {"a": 7.445, "b": 8.469, "c": 5.822}, "sites": [["La", "4c", 0.0489, 0.25, 0.1047], ["Mg", "8d", 0.1629, 0.0631, 0.618], ["Ru", "4c", 0.3478, 0.25, 0.9316]]}}, "notes_on_the_results": {"notes": ["An estimate puts this formula's other structure higher. It rests on a stored DFT result in ABINIT's r²SCAN, shifted by a fit to the scale of our DFT code's r²SCAN. Only the shift depends on a structure that a learned potential relaxed. The nearest is in space group Cmcm, and is estimated to lie about 35 meV per atom higher.", "The relaxed crystal is itself among the listed phases, one built by analogy with a form of Ca₂LaRu.", "No lower state came from starting with parallel or opposed spins. The first, coarse run had moments, which died in the relaxation."]}, "run_times": {"relaxation_and_ground_state": ["The learned potential PET-MAD, first guess at the structure, which DFT may not use (16 atoms): 12 s on 4 vCPUs (Intel Xeon).", "Our DFT code, r²SCAN single point, 3 runs (16 atoms): from 17 s (108 k-points, light settings) to 30 s (24 k-points, spin-polarised) on 4 vCPUs, summing to 66 s.", "Our DFT code, r²SCAN single point, 9 runs: from 11 s (16 atoms, 96 k-points, spin-polarised, light settings) to 40 s (32 atoms, 54 k-points, spin-polarised, light settings) on 16 vCPUs, summing to 2.7 min.", "Our DFT code, r²SCAN relaxation, 2 runs (16 atoms, 120 k-points, spin-polarised, 6 steps): 27 to 39 s each on 16 vCPUs (AMD EPYC).", "Our DFT code, r²SCAN single point with band energies (16 atoms, 120 k-points, bands at 142 k-points): 31 s on 16 vCPUs (Intel Xeon).", "Together these used 74 vCPU-minutes."]}}